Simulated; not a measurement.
{"step": "CH3NH2* → CH2NH2* + H*", "face": "CoSi(100)", "about": "Part of a network of reactions for the thermal atomic layer deposition of CoSi on itself. The slab was cut from the crystal at rev-vdW-DF2's lattice (a = 4.419 Å), and is 7.5 Å thick, with its lowest 50% of atoms held and Co and Si outermost. In rev-vdW-DF2 it had the lowest surface energy, by only 1 to 3%, of 29 endings of 6 low-index faces that aren't polar, each in its smallest cell, at chemical potentials midway between those of the film's equilibria with its two neighbouring solids. In rev-vdW-DF2's tests of this slab with Cl, CO and an adatom, a finer k-mesh than the energies' moved an energy of adsorption by up to 0.008 eV (0.5%), a wider cell (where the site was the same) by 0.005 eV (0.3%), and more held layers by 0.01 eV (0.7%), where the percentages are of those energies' mean size. The clean slab has no moment in rev-vdW-DF2, but r²SCAN+rVV10 has a magnetic state that is 20 meV an atom lower, which isn't used.", "method": "Plane-wave PAW DFT in our DFT code. rev-vdW-DF2 made the structures and vibrations, from starts that learned potentials proposed, and r²SCAN+rVV10, optB88-vdW and RPBE are single points on those structures. optB88-vdW is close kin to rev-vdW-DF2, so their agreement shows little, and RPBE has no dispersion, so it binds large fragments too weakly. A star marks what is adsorbed. Each fragment is alone in its cell on a clean face, where a film that grows is crowded and rough. Energies are electronic, with no zero-point energy unless they say so. The slab is Co48Si48, with its lowest 48 atoms held, in a cell of 1.17 nm² by 25 Å, with a dipole correction. Its k-mesh is 2×2 shifted for structures and 3×3 for energies, which are extrapolated from a Gaussian smearing of 0.2 eV. Each energy had a search for lower electronic states. rev-vdW-DF2's also tested for a magnet, and the other methods have spin only where it found one. Wavenumbers are with the slab held still, so by the reduced mass the stretch of a bond to one of its atoms is too low, by up to about half where that atom is much the lighter. Reactants and products are each at their lowest found, and apart, from runs that aren't among those timed here. Free molecules and solids were relaxed in rev-vdW-DF2 too, in cells and meshes of their own, and each method has one cutoff for them and the slab. Atoms count as bonded within 1.22 times the sum of their covalent radii plus 0.1 Å, and hollows of different stacking aren't told apart.", "search": "The learned potential PET-MAD began 18 scans and 40 guesses with the bonds half made, and refined the lowest, which it also tried at 24 other places. Another learned potential climbed from 32 copies of the lowest tops. DFT tried 3 of the lowest paths, and a lower one may exist. Moves between sites and conformers are taken to be faster than the step. One calculator jumped between all these structures, which is the likely cause of any warning on its trajectory's energy.", "known_errors": ["Against 15 barriers of small molecules on Ru, Rh, Ir and NiAl, derived from measurements (three are those of functionals that match molecular beams, one of them RPBE), the mean absolute error was 0.41 eV (46% of the mean size) in rev-vdW-DF2, 0.50 (55%) in r²SCAN+rVV10, 0.35 (39%) in optB88-vdW and 0.16 (18%) in RPBE. On average rev-vdW-DF2 put the 7 from the gas 0.56 eV (77%) too low, the 5 splittings on the surface 0.29 eV (31%) too low and the 3 recombinations 0.28 eV (22%) too high. In rev-vdW-DF2, 29 differences between them of over 0.2 eV (0.87 on average) were 58% off, and 86% had the right sign. So rev-vdW-DF2 missed our pass mark (0.2 eV and 25%, with differences under 50% off and 85% right in sign). RPBE met it. Trends between faces are barely tested. No measured case had a halogen, a precursor or a large ligand, or was on Mo or a silicide.", "A random 162 steps were searched again on PET-MAD alone, about three times as hard and from another seed. In rev-vdW-DF2 its top was over 0.1 eV lower (about 14% of a typical barrier) in 24, and that much higher in 11. Only 10 of the lower ones were converged saddles that lead to the products, and those were at most 0.5 eV lower.", "As a test of the program alone, VASP made r²SCAN+rVV10 single points on the same structures for 1099 steps of smaller fragments without spin. Its barriers differed from our DFT code's by a mean 0.004 eV (0.6% of their mean size), and by at most 0.03."], "outcome": "The top is a saddle that was converged on DFT's forces, with a negative curvature along its mode. DFT relaxations from its two sides gave the structures before and after it. Those could stop at 0.05 eV/Å, so either may be a shelf and no true minimum.", "top_above_the_reactants_eV": {"rev-vdW-DF2": 1.06, "r²SCAN+rVV10": 1.08, "optB88-vdW": 1.17, "RPBE": 1.23, "range": "0.17 eV, 15% of their mean size (0.11 eV without RPBE)"}, "top_above_the_free_molecule_eV": {"rev-vdW-DF2": -0.38, "r²SCAN+rVV10": -0.53, "optB88-vdW": -0.28, "RPBE": 0.41, "range": "0.94 eV, 235% of their mean size (0.25 eV without RPBE)", "signs": "differ, but only by RPBE's"}, "reaction_energy_eV": {"rev-vdW-DF2": 0.4, "r²SCAN+rVV10": 0.36, "optB88-vdW": 0.43, "RPBE": 0.55, "range": "0.19 eV, 44% of their mean size (0.07 eV without RPBE)", "signs": "agree"}, "rates": {"about": "By transition-state theory, at kT/h over the highest in free energy of the top and the two sides, with no tunnelling, diffusion or count of equivalent paths. Where two fragments meet, a constant is per site, and is to be multiplied by both coverages. The adsorbate's atoms vibrate harmonically on a rigid slab, with imaginary modes and those under 50 cm⁻¹ raised to that, which understates the entropy of what is loosely bound.", "°C": [200, 300, 400], "forward": {"rev-vdW-DF2_zero_point_change_to_the_top_eV": -0.16, "rev-vdW-DF2_prefactor_over_the_top_at_300_°C_per_s": "8.8e+11", "log10_rate_constant_per_s": {"rev-vdW-DF2": [2.3, 4.0, 5.2], "r²SCAN+rVV10": [2.1, 3.9, 5.1], "optB88-vdW": [1.2, 3.1, 4.4], "RPBE": [0.5, 2.5, 3.9], "range": [1.8, 1.5, 1.3], "range_without_RPBE": [1.1, 0.9, 0.8]}}, "backward": {"rev-vdW-DF2_zero_point_change_to_the_top_eV": -0.02, "rev-vdW-DF2_prefactor_over_the_top_at_300_°C_per_s": "1.0e+13", "log10_rate_constant_per_s": {"rev-vdW-DF2": [6.2, 7.4, 8.3], "r²SCAN+rVV10": [5.6, 6.9, 7.8], "optB88-vdW": [5.4, 6.8, 7.7], "RPBE": [5.9, 7.2, 8.1], "range": [0.8, 0.6, 0.6], "range_without_RPBE": [0.8, 0.6, 0.6]}}, "from_the_gas": {"about": "Of an ideal gas that is trapped at every collision, and then either leaves or takes this step, on 15 sites a nm².", "collisions_per_site_and_s_at_10_Pa": [14000.0, 13000.0, 12000.0], "log10_chance_per_collision": {"rev-vdW-DF2": [-0.4, -0.9, -1.4], "r²SCAN+rVV10": [0.0, -0.1, -0.5], "optB88-vdW": [-1.3, -1.8, -2.1], "RPBE": [-8.6, -7.9, -7.3], "range": [8.6, 7.8, 6.8], "range_without_RPBE": [1.3, 1.7, 1.6]}}}, "in_rev-vdW-DF2": {"apart": {"CH3NH2*": "N to 1 Co", "CH2NH2*": "C to 1 Si; N to 1 Co", "H*": "H to 1 Co and 1 Si"}, "along_the_path": {"before": {"eV_against_the_top_on_the_structures_mesh": -0.61, "parting_C1–H2_Å": 1.1, "bonded": "N to 1 Si"}, "top": {"eV_against_the_top_on_the_structures_mesh": 0.0, "parting_C1–H2_Å": 1.54, "bonded": "C to 1 Co; H to 1 Co; N to 1 Si"}, "after": {"eV_against_the_top_on_the_structures_mesh": -0.28, "parting_C1–H2_Å": 2.22, "bonded": "C to 1 Co; H to 1 Co and 1 Si; N to 1 Si"}}, "at_the_top": {"bonds_to_the_slab_Å": {"C1–Co(s)": [2.08], "H2–Co(s)": [1.51], "N5–Si(s)": [2.0]}, "own_bonds_Å": {"C1–H3": 1.1, "C1–H4": 1.1, "C1–N5": 1.5, "N5–H6": 1.03, "N5–H7": 1.03}, "bader_charge_e": -0.25, "bader_charges_e": {"C1": 0.12, "H2": -0.04, "H3": 0.02, "H4": 0.06, "N5": -1.17, "H6": 0.39, "H7": 0.38}, "work_function_eV": {"clean": 4.79, "with_it": 3.87}, "d_band_centre_of_the_bonded_atoms_when_clean_eV": -1.05, "largest_move_of_a_slab_atom_Å": 0.15, "wavenumbers_cm-1": "840i 123 190 206 352 416 495 654 769 918 1001 1058 1217 1246 1419 1545 1970 2942 3023 3266 3348", "structure_Å": "C1 0.00 0.00 2.03; H2 0.59 -1.25 1.35; H3 0.28 -0.52 2.96; H4 0.44 1.00 2.06; N5 -1.49 0.13 1.96; H6 -1.95 -0.79 2.05; H7 -1.89 0.76 2.67; Co(s) 0.50 -0.47 0.07; Si(s) -1.70 0.62 0.04"}}, "notes": ["No barrier was sought between the gas and its adsorbed state."], "run_times": ["a search for a fragment's poses with the learned potential PET-MAD (103 atoms): 256 s on 16 vCPUs (AMD EPYC).", "a search for a step's saddles with the learned potential PET-MAD (103 atoms): 1,074 s on 16 vCPUs (Intel Xeon).", "rev-vdW-DF2 search for a saddle and its ends in our DFT code, with the learned potential PET-MAD choosing the steps (103 atoms): 1,297 s on 16 vCPUs (AMD EPYC).", "rev-vdW-DF2 relaxation of a slab in our DFT code (96 atoms): 26 s on 16 vCPUs (AMD EPYC).", "rev-vdW-DF2 single point on a slab in our DFT code, with a search for lower electronic states, 3 runs (96 to 103 atoms): 18 to 804 s each on 16 vCPUs (AMD EPYC).", "r²SCAN+rVV10 single point on a slab in our DFT code, with a search for lower electronic states, 2 runs (96 to 103 atoms): 173 to 263 s each on 16 vCPUs (AMD EPYC).", "optB88-vdW single point on a slab in our DFT code, with a search for lower electronic states, 2 runs (96 to 103 atoms): 42 to 96 s each on 16 vCPUs (AMD EPYC).", "RPBE single point on a slab in our DFT code, with a search for lower electronic states, 2 runs (96 to 103 atoms): 36 to 84 s each on 16 vCPUs (AMD EPYC).", "searches for saddles and their ends with a learned potential, and not DFT (103 atoms): 20 s on one shared H100.", "rev-vdW-DF2 force constants of an adsorbate by finite differences in our DFT code, 2 runs (103 atoms): 510 to 577 s each on 16 vCPUs (AMD EPYC)."]}